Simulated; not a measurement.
{"formula": "MgFe5", "space_group": "F-43m", "property": "electric field gradients and quadrupole couplings", "method": {"name": "r²SCAN", "program": "dft", "known_error": "In our tests on 74 crystals, none a known magnet or with a U, 83 quadrupole couplings lay typically 10% from the measured ones, but small ones can be far off, and in four salts with nearly degenerate d orbitals Fe's Mössbauer splittings were mostly 1.6 to 3 times too large."}, "notes": ["The gradients are for atoms at rest. Vzz is the tensor's principal value of largest size. A site's number counts its element's sites in the structure's order.", "The gradients are those of the magnetic state, whose order, uneven filling of the orbitals or slight distortion can give a site a gradient or an asymmetry that the structure's symmetry forbids. Where it makes a site's atoms differ, the largest is given.", "The remaining notes are on the crystal's structure and ground state.", "r²SCAN puts the magnetic metals Cr, Fe and Co too low in energy beside many of their compounds, so one that has been made can seem unstable, most of all where that element is among its competing phases.", "r²SCAN can give a metal moments that are too large, or that the real one lacks, and can choose the wrong order."], "structure": {"cell": {"a": 6.825}, "sites": [["Mg", "4a", 0, 0, 0], ["Fe", "4c", 0.25, 0.25, 0.25], ["Fe", "16e", 0.624, 0.624, 0.624]], "relaxed_in": "r²SCAN", "starting_structure": "a calculated one from the Alexandria database"}, "values": {"sites": {"Mg": {"Vzz_1e21_V_per_m2": 0.0}, "Fe1": {"Vzz_1e21_V_per_m2": 0.0}, "Fe2": {"Vzz_1e21_V_per_m2": -7.72, "asymmetry": 0.0, "Vzz_axis": "along ⟨111⟩"}}}, "ground_state": {"method": "r²SCAN", "program": "dft", "energy_above_hull_meV_per_atom": 194, "magnetic_order": "ferromagnetic"}, "notes_on_the_results": {"notes": ["By Löwdin's projections, Fe2's d orbitals hold 6.85 electrons, and dxy + dx²−y² − (dxz + dyz)/2 − dz² is −0.15, with z along the axis of Vzz. These counts move charge from anions to cations, so they compare only between sites with like neighbours, and to about 0.03 electron. A positive imbalance makes Vzz more positive, but uneven p orbitals, which aren't counted, often outweigh it."]}, "run_times": {"this_property": ["r²SCAN single point with electric field gradients (6 atoms, 17×17×17 k-mesh, spin-polarised): 22 s on 16 vCPUs (AMD EPYC).", "r²SCAN single point with electric field gradients (6 atoms, 13×13×13 k-mesh, spin-polarised): 91 s on 4 vCPUs (Intel Xeon).", "r²SCAN single point (6 atoms, 10×10×10 k-mesh, spin-polarised): 55 s on 4 vCPUs (Intel Xeon).", "Together these used 16 vCPU-minutes."]}}